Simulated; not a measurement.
{"formula": "Ca(SH)Cl", "space_group": "C2/m", "property": "band gap", "method": {"name": "HSE06, without phonons or spin–orbit coupling, but for the values that name the coupling", "program": "dft", "known_error": "In our tests on crystals other than halides to which it gave 4 to 6 eV, HSE06 missed 14 measured band gaps by 0.4 eV on average, nearly always too narrow, and 28 edges of absorption by as much, either way."}, "notes": ["Coordinates of k are in the reciprocal axes of the conventional cell."], "structure": {"cell": {"a": 12.333, "b": 4.166, "c": 7.327, "beta": 102.36}, "sites": [["Ca", "4i", 0.2417, 0, 0.2378], ["H", "4i", 0.4737, 0, 0.6602], ["S", "4i", 0.3626, 0, 0.6121], ["Cl", "4i", 0.1347, 0, 0.8693]], "relaxed_in": "r²SCAN+rVV10", "starting_structure": "a calculated one, made by putting other elements into a structure from the Materials Project or the Crystallography Open Database and relaxing it with the learned potential PET-OMat"}, "values": {"band_gap_eV": 5.02, "gap_type": "indirect", "valence_top_at": "zone-boundary point k = (1, 0, 0)", "conduction_bottom_at": "zone-boundary point k = (0.5, 0.5, −0.5)", "least_direct_gap_eV": 5.1, "least_direct_gap_at": "zone-boundary point k = (1, 0, 0)", "band_gap_with_spin_orbit_eV": 5.02}, "ground_state": {"method": "r²SCAN+rVV10", "program": "dft", "energy_above_hull_meV_per_atom": 51, "band_gap_eV": 4.15, "magnetic_order": "none"}, "notes_on_the_results": {"notes": ["Spin–orbit coupling doesn't change the gap in r²SCAN on this structure, and so is taken not to change HSE06's."]}, "run_times": {"this_property": ["HSE06 single point with band energies (8 atoms, 36 k-points, bands at 3 k-points): 10 s on 16 vCPUs (Intel Xeon).", "r²SCAN single point, 2 runs (8 atoms): 5 s (60 k-points) and 17 s (225 k-points) on 4 vCPUs (Intel Xeon).", "r²SCAN single point with band energies, 2 runs (8 atoms, 60 k-points): 8 s (bands at 17 k-points) and 12 s (bands at 88 k-points) on 4 vCPUs (Intel Xeon).", "r²SCAN+SOC single point with band energies (8 atoms, 60 k-points, with a search for the band edges over many further k-points): 11 s on 16 vCPUs (Intel Xeon).", "Together these used 8.4 vCPU-minutes.", "Of these, the runs added for a study of the band edges with spin–orbit coupling (methods run: r²SCAN, r²SCAN+SOC) used 5.7 vCPU-minutes.", "A calculation may also rest on runs that weren't added for it."]}}